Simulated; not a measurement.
{"formula": "YH3", "space_group": "P-3c1", "property": "refractive index and optical absorption", "method": {"name": "r²SCAN by independent particles, moved to HSE06's gap, without excitons, local fields, phonons or spin–orbit coupling", "program": "dft"}, "notes": ["Optical spectrum by independent particles, in the DFT code with r²SCAN, without excitons, local fields, phonons or spin–orbit coupling. Every transition is moved up by 0.30 eV, which makes the least direct gap 0.37 eV, as in HSE06. That is also its band gap."], "caution": "Some of these results are doubtful; see the notes after them.", "values": {"refractive_index_at_589_nm": null, "onset_of_direct_absorption_at_1_per_μm_eV": null}, "structure": {"cell": {"a": 6.333, "c": 6.608}, "sites": [["Y", "6f", 0.3374, 0, 0.25], ["H", "2a", 0, 0, 0.25], ["H", "4d", "1/3", "2/3", 0.1887], ["H", "12g", 0.0315, 0.3526, 0.9091]], "relaxed_in": "r²SCAN", "starting_structure": "a measured one, of the deuterated compound, from the Crystallography Open Database"}, "measured": ["The measured optical gap is 2.63 eV, with a fundamental gap thought to be 1–1.8 eV lower, at an unstated temperature, by optical reflectance and transmittance, on a film, taken here to be of the form with space group P-3c1 (Gogh et al., Physical Review B, 2001).", "A measured optical gap includes the effect of vibrations, which usually narrow it, by as much as 1 eV in the widest gaps. The exciton's binding lowers it too, and only some calculations include that. It can lie above a calculated one where the gap is indirect or forbidden, or where it is read from a Tauc plot, which depends on the kind of transition that is assumed."], "ground_state": {"method": "r²SCAN", "program": "dft", "energy_above_hull_meV_per_atom": 0, "magnetic_order": "none"}, "notes_on_the_results": {"notes": ["The unshifted direct gap is under 0.15 eV. The dipoles grow as one over that gap, and a shift doesn't shrink them, so the absorption near the edge can be far too high. So none of the figures in these notes is given as a value.", "The transition across r²SCAN's least direct gap, at Γ, is forbidden or nearly so: its Kane energy 2|p|²/m is under 0.01 eV. The first one at that point whose mean Kane energy is 1 eV or more lies 2.95 eV higher.", "Averaged over polarisations, absorption reaches 1 per μm (10⁴ cm⁻¹) at 2.25 eV, which is 1.88 eV above the band gap of 0.37 eV, and 10 per μm at 2.94 eV. At 589 nm (2.10 eV) it is 0.03 per μm. Direct absorption that is under 1 per μm, but can still matter in a thick piece, begins at the least direct gap of 0.37 eV.", "Some polarisation reaches 1 per μm at 2.24 eV, and at 2.40 eV all of them do, a spread of 0.16 eV. By axis, it is first reached at 2.40 eV across c and 2.24 eV along c.", "Up to 7 eV, the mean ε₂ has peaks of 6.5 at 3.3 eV and 7.3 at 4.2 eV.", "With the ions held, the mean permittivity is 6.33 in the static limit, for a long-wave index of 2.52 and a birefringence of 0.066. At 589 nm the mean refractive index is 2.83 (2.81 across c and 2.88 along c), with a birefringence of 0.072. That photon's energy lies above the direct gap, so the index there is the real part of a complex one, and can change fast with the wavelength. The mean index rises by 0.2572 from 656 to 486 nm, for an Abbe number of 7.1, which doesn't count, since the crystal absorbs at or near those wavelengths.", "Sunlight (AM1.5G) offers 67.3 mA/cm² above the band gap of 0.37 eV, of which a film 500 nm thick on a mirror, with no reflection at its front, absorbs 10.0. With only the radiative loss of a perfect absorber with that gap, the film's efficiency would be 0.8%.", "The shift exceeds the gap that it corrects, so the strength of the absorption near the edge is uncertain.", "The remaining notes are on the crystal's structure and ground state.", "In r²SCAN, a gap as narrow as this crystal's is often half the real one, or less."], "on_the_method": {"known_error": "Our tests don't cover a spectrum that fails its checks."}}, "run_times": {"this_property": ["HSE06 single point (24 atoms, 100 k-points): 15 s on 16 vCPUs (AMD EPYC).", "HSE06 single point with band energies, 2 runs (24 atoms, 100 k-points, bands at 4 k-points): 25 to 26 s each on 16 vCPUs.", "r²SCAN single point with independent-particle optics, 2 runs (24 atoms, 336 k-points): 7 s (1 k-point for the optics, 57 empty bands) and 1.7 min (88 empty bands) on 16 vCPUs (AMD EPYC).", "Together these used 46 vCPU-minutes."]}}